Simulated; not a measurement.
{"property": "adsorption energy", "adsorbate": "SiH2Cl2", "adsorbate_name": "dichlorosilane", "adsorbate_formula": "H2Cl2Si", "surface": "bare IrO₂(110)", "series": ["Adsorption of the chlorosilanes on bare IrO₂(110), changing the number of Cl", "Adsorption of SiH2Cl2 on the bare (110) faces of rutile oxides, changing the metal"], "definition": "The energy of the slab with one adsorbate, less those of the relaxed clean slab and the free adsorbate, so that a negative one means binding. It has no zero-point, thermal or spin–orbit term.", "method": "Plane-wave PAW DFT, with a dipole correction and Gaussian smearing of 0.2 eV, extrapolated to none. r²SCAN+rVV10 relaxed the slabs at a cutoff of 570 eV with a shifted 2×2 mesh, and their energies are single points with a Γ-centred 3×3 mesh. rev-vdW-DF2 and vdW-DF2 each relaxed the lowest structure and its references again, with no search of its own (so a looser form may be lower in it) and with the slab scaled to its own lattice, at 510 eV (570 for vdW-DF2). The free adsorbate is in a box, at Γ with 0.01 eV of smearing. The DFT code's cutoffs are the middle of a smooth edge, and its single points have its search for lower electronic states. The slab's runs have no spin.", "slab": "The slab was cut from the bulk crystal, with 3 trilayers. The lowest is held at the bulk's places. Its cell has 72 O and 36 Ir, and one adsorbate on one side, which is 0.83 per nm².", "search": "The learned potential PET-MAD with D3 and another learned potential proposed poses from 208 starts and 48 further moves. DFT took a few steps in 13 trials, and went on to relax 3. The search was for the whole molecule, and didn't look for its reactions, whose products may lie much lower. Starts were put in contact, so a barrier may lie between the gas and a structure here.", "known_errors": "Against 5 measured energies of small molecules on RuO₂, IrO₂ and TiN, r²SCAN+rVV10 failed our check. It missed them by 0.47 eV on average (41% of their mean), mostly binding too strongly. The other methods' errors in the energies were 31% in rev-vdW-DF2, 17% in vdW-DF2 and 36% in RPBE. None of those adsorbates had Cl or Si. Against the RPA on its own structures, on Cu, Ru, Mo and TiN, r²SCAN+rVV10 bound molecules more strongly by 0.42 eV on average (44%, in 38 cases), and atoms and radicals by 0.45 eV (12%, in 17). rev-vdW-DF2 did so by 21% and 13%. In 70 random cases, two searches that were at least as thorough as this one differed by over 0.05 eV in five (by up to 1.2 eV, or about 50%), and in a sixth only one of them found a minimum with the molecule whole. So a lower structure is missed in a few per cent or more. In 25 cases, 1.3 to 2 times the area moved the energy by 0.02 eV on average (1%), and 0.19 at most. On ten metallic faces two more held layers moved CO's and O's energies by 0.06 eV on average (2%), and by 0.13 at most.", "notes": ["This thin slab shears by about 0.2 Å across its rows, which a thick one may not."], "adsorption_energy_eV": {"r²SCAN+rVV10": -2.05, "rev-vdW-DF2": -1.77, "vdW-DF2": -1.34}, "agreement": "The 3 functionals agree on the sign. They span 0.71 eV, or 35% of r²SCAN+rVV10's value.", "lower_product_from_another_start": {"about": "So in r²SCAN+rVV10 the whole adsorbate is at best metastable. The barrier to this wasn't calculated and may be high, and other products may lie lower.", "binding": "It is split into ClHSi (bonded to the surface's Ir and O), H (bonded to the surface's O) and Cl (bonded to the surface's Ir). Within the adsorbate 1 Si–H and 1 Si–Cl bonds opened.", "energy_from_the_same_zero_eV": {"r²SCAN+rVV10": -4.97, "rev-vdW-DF2": -4.21, "vdW-DF2": -3.59}}, "log10_of_the_desorption_rate_per_s": {"about": "Only an estimate, which takes the binding energy for the barrier. Its prefactor of 1e16 per second is assumed, and could be off by two or three powers of ten. Each 0.1 eV of error in the energy is about another, and r²SCAN+rVV10 mostly binds too strongly, so the true rate is probably higher, and may lie outside the range. A reaction may come first.", "150 °C": {"r²SCAN+rVV10": -8, "range_over_the_functionals": [-8, 0]}, "300 °C": {"r²SCAN+rVV10": -2, "range_over_the_functionals": [-2, 4]}}, "in_r²SCAN+rVV10": {"geometry": {"about": "A bond here is a distance within 0.4 Å of the sum of two covalent radii, or 0.3 Å with H.", "binding": "2 of its Cl are each bonded to 1 Ir of the surface.", "bonds_to_the_surface": {"adsorbate Cl (which had bonds to 1 Si) to surface Ir (which had 5 O among its neighbours)": {"ang": [2.43, 2.43], "bond_index_ICOBI": [0.32, 0.32]}}, "height_of_its_lowest_Cl_over_the_outermost_O_ang": 1.21, "its_most_changed_bonds_free_and_adsorbed_ang": {"Si–Cl": [[2.04, 2.093], [2.04, 2.091]], "Si–H": [[1.473, 1.457], [1.473, 1.471]]}, "largest_move_in_the_slab_but_for_H_ang": {"O": 0.11}, "shortest_distance_to_its_periodic_images_ang": 8.73}, "parts_of_the_energy_eV": {"straining_the_slab": 0.15, "straining_the_adsorbate": 0.12, "joining_the_two_in_those_shapes": -2.32}, "rVV10's_term_within_the_whole_eV": -0.5, "bader_charges_e": {"net_on_the_adsorbate's_atoms": 0.29, "at_its_closest_bonds_before_and_after": {"adsorbate Cl (which had bonds to 1 Si)": [-0.78, -0.65], "surface Ir (which had 5 O among its neighbours)": [1.64, 1.65]}}, "dipole_of_the_free_adsorbate_debye": 1.12, "work_function_clean_and_covered_eV": [6.08, 4.95], "d_band_centre_of_the_clean_site_from_the_fermi_level_eV": {"Ir": -1.92}, "vibrations": {"about": "Harmonic and unscaled. The slab is fixed but for atoms bonded to the adsorbate (unless 6.5 or more times as heavy as their partner), so some modes are partly the slab's. The zero-point change is with all of it fixed. The adsorbed list has only modes with over 12% of their kinetic energy on the adsorbate. Modes against the surface are rough, and those under 100 cm⁻¹ aren't listed.", "free_per_cm": [2277, 2264, 956, 874, 713, 596, 584, 522, 186], "adsorbed_per_cm": [2374, 2283, 917, 788, 602, 579, 502, 473, 238, 224, 223, 212, 203, 178, 170, 147], "change_of_zero_point_energy_on_adsorption_eV": 0.04}, "structure": {"about": "In Å, from the slab's nearest atom, with z along the outward normal.", "cell_ang": [[11.395, 0.0, 0.0], [-4.374, 10.522, 0.0], [0.0, 0.0, 30.0]], "adsorbate": ["Si -2.60 -1.06 1.94", "H -1.82 0.11 1.54", "H -2.77 -1.31 3.37", "Cl -1.79 -2.84 1.21", "Cl -4.57 -0.99 1.21"], "nearest_atoms_of_the_slab": ["O 0.00 0.00 0.00", "O -2.63 1.76 0.00", "Ir -1.76 -2.65 -1.21", "Ir -4.40 -0.89 -1.21", "Ir -1.32 0.87 -1.18", "O -2.41 -0.76 -1.13", "O -1.11 -4.55 -1.23", "O -6.40 -1.02 -1.23", "O 0.23 -2.52 -1.14", "O -5.05 1.00 -1.14", "O -3.76 -2.78 -1.26", "O -3.52 -5.26 -0.01", "O -6.14 -3.51 -0.01"]}}, "as_the_other_functionals_relaxed_it": {"rev-vdW-DF2": {"lattice_longer_by_percent": 0.6, "bond_from_its_Cl_to_Ir_ang": 2.44}, "vdW-DF2": {"lattice_longer_by_percent": 3.3, "bond_from_its_Cl_to_Ir_ang": 2.6}}, "orbital_levels_from_the_vacuum_eV": {"about": "An empty level within 1.2 eV of the vacuum is left out.", "r²SCAN+rVV10": {"free_adsorbate": {"highest_filled": -8.08}}}, "runs_below": "They are those on the slab with its adsorbate, and any that ran out of memory. The references' had like inputs, and are left out with their warnings. The first steps were stopped after six on purpose, which the DFT code can call a failure.", "run_times": ["relaxations with a learned potential, and not DFT (113 atoms): 14 s on one shared H100.", "search for poses with the learned potential PET-MAD-S 1.6.0 and D3 (113 atoms): 1,283 s on 16 vCPUs (AMD EPYC).", "r²SCAN+rVV10 first steps from several poses in the DFT code, 4 runs (113 atoms): 403 to 3,504 s each on 8 vCPUs (AMD EPYC, Intel Xeon).", "r²SCAN+rVV10 relaxation, 3 runs (113 atoms): 228 to 805 s each on 8 vCPUs (AMD EPYC, Intel Xeon).", "r²SCAN+rVV10 forces at displaced structures, for vibrations, in the DFT code (113 atoms): 4,327 s on 8 vCPUs (AMD EPYC).", "r²SCAN+rVV10 single point, 2 runs (113 atoms): 482 to 603 s each on 16 vCPUs (AMD EPYC, Intel Xeon).", "rev-vdW-DF2 relaxation, 2 runs (113 atoms): 297 to 500 s each on 8 vCPUs (AMD EPYC, Intel Xeon).", "rev-vdW-DF2 single point, 2 runs (113 atoms): 108 to 118 s each on 16 vCPUs (AMD EPYC, Intel Xeon).", "vdW-DF2 relaxation, 2 runs (113 atoms): 355 to 573 s each on 8 vCPUs (AMD EPYC, Intel Xeon).", "vdW-DF2 single point, 2 runs (113 atoms): 76 to 108 s each on 16 vCPUs (AMD EPYC)."]}